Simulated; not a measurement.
{"reaction": "[VO(H₂O)₅]²⁺ + NH₂OH ⇌ [VO(NH₂OH)(H₂O)₄]²⁺ + H₂O", "what": "Binding of NH₂OH, to give V(IV) with 1 × hydroxylamine, at a net charge of +2", "ligand": {"name": "hydroxylamine", "as_a_neutral_molecule": "NH₂OH", "SMILES_without_its_movable_protons,_and_with_its_donors_numbered": "[NH2:1][O-:2]"}, "about": "An equilibrium in water at 25 °C and infinite dilution, of the sort that decides what wet etches, cleans and polishes dissolve and keep in solution. A complex here has one central atom, and is given in its lowest form found, with whatever number of bound waters that has. Ions and ligands are crossed to fill series, so many of these species would really precipitate, polymerise or react further, or form too slowly to be seen, and none of that is considered.", "series": ["Binding of NH₂OH, to give M(IV) with 1 × hydroxylamine, at a net charge of +2", "Binding of L, with a charge of 0, to give V(IV) with 1 × L, at a net charge of +2", "Binding of NH₂OH, to give V(IV) with n × hydroxylamine, at a net charge of +2"], "method": {"solvent": "There are two models of the water, both inside a continuum. The fuller one gives each solute 12 explicit outer waters, beyond any that are bound to its centre. The other has no outer waters. The continuum has no hydrogen bonds, and hydrates small or highly charged ions too weakly, so without outer waters a reaction that neutralises charge is often too favourable by many powers of ten.", "structures": "The learned potential OrbMol-v2, with a cheap continuum and corrections from DFT, searched the number of bound waters, the donors, the protons' places, the shape and the conformation. The lowest forms were then relaxed in B3LYP-D4 by PySCF, in C-PCM water with SMD's radii, with def2-SVP on H to F, def2-TZVP on heavier atoms (less the main groups' f functions), and diffuse functions on N, chalcogens and halogens. They were ranked by their free energy in ωB97M-V, the main method, less 8 kJ/mol for each bound water, which is our estimate of its gain from outer waters. The lowest was given outer waters, as were any close second and any likely form with one or two more bound waters, which may last only among outer ones. The lowest of those was then taken, by that method and the potential's vibrations, or by DFT's own where those were in doubt. It's used in every method. The model with no outer waters uses the form from which that cluster was begun, which needn't be its own lowest. Except under its clusters, a species is described below as it is with no outer waters.", "outer_waters": "The learned potential searched about 250 arrangements of the outer waters on that form, and B3LYP-D4 relaxed the whole of the likeliest cluster in which the solute keeps its protons and ligands. Its vibrations are from one-sided differences of DFT's forces, less the potential's estimate of their anharmonic error. A solute X has the chemical potential of X(H₂O)₁₂, less that of (H₂O)₁₂ at a twelfth of the liquid's concentration. One minimum so stands for the liquid's many arrangements. Bound waters may come off as it relaxes, which leaves more than 12 outer ones, and those further ones are subtracted at water's own chemical potential. The solute's conformation isn't searched again among the waters, so it may keep an inner hydrogen bond that they would really open. A free ligand, or an ion with only water's ligands, usually has the mean of two or three independent searches. Any CCSD(T) value with outer waters is ωB97M-V's, plus what CCSD(T) changes in the reaction without them, in which each proton is for this counted as H₃O⁺ less H₂O. There is none if a species has another form among the waters.", "free_energies": "All methods share the terms for nuclear motion: a rigid rotor with B3LYP-D4's unscaled harmonic vibrations, from differences of its forces, with Grimme's free-rotor entropy for modes under about 100 cm⁻¹. Small imaginary wavenumbers, which waters' nearly free turns often give, count as real. The terms include the spin's multiplicity and the symmetry number, which for a complex and its clusters is that of its donors on the nearest ideal polyhedron, halved if it's chiral and its ligand isn't. A linear complex has the whole molecule's, if that is larger. Other forms, conformers and orbital degeneracy aren't counted. Solutes are at 1 mol/L, and water is the pure liquid.", "energies": "Final energies are single points by PySCF, in the def2-TZVPD basis with density fitting, in SMD's continuum of water at 25 °C, with SMD18's radii for Br and I and at least 2 Å for each metal. Elements past Kr have def2's scalar-relativistic core potentials, and there is no other relativity, no spin–orbit coupling and no counterpoise correction. The second continuum is C-PCM, with 1.2 times the van der Waals radii (1.32 Å for H, and at least 2.4 Å for metals) and no surface tensions. The values in a vacuum are on the same structures. There most ions with two or more negative charges don't bind their last electrons, which only the basis holds in. Open shells are unrestricted. Several fillings of the centre's open shell were tried where its levels lie close.", "water": "With outer waters, a water molecule's chemical potential is the step from (H₂O)₁₂ to (H₂O)₁₃, by the means of about 16 searches of each. Without them, it's that of one molecule in the continuum, at 55.34 mol/L.", "properties": "Charges, spins and Wiberg's bond orders are of ωB97M-V's orbitals in SMD, in intrinsic atomic orbitals that are built on the free atoms' Hartree–Fock orbitals. The frontier levels are that calculation's too, where the lowest empty one is often a diffuse state, and the dipole is about the centre of mass.", "tests": "Of 464 species that were searched again with twice the starts, 13 came out over 14 kJ/mol lower with outer waters, which is 2.5 powers of ten in a constant, and 13 as much higher. The largest fall was 25 kJ/mol. Of 925 searches of outer waters on ions that had several, 1 ended over 25 kJ/mol above their middle one, or the lower of two. Such a stray is left out, but wouldn't be noticed in a complex with a ligand, which nearly always has only one. In 189 reactions with no outer waters, ωB97M-V/def2-QZVPPD was 2.9 kJ/mol from the main method on average (4.2% of their free energies' mean size). In 189 reactions with no outer waters, ωB97M-V by Psi4 was 0.9 kJ/mol from the main method on average (1.3% of their free energies' mean size).", "runs": "The runs below include those on rival forms, whose warnings needn't apply to the forms that are used."}, "doubts": ["Some of these results are doubtful; see the notes after them."], "results": [{"model": "with 12 outer waters", "equation": "[VO(H₂O)₅]²⁺ + NH₂OH ⇌ [VO(NH₂OH)(H₂O)₄]²⁺ + H₂O", "known_error": "Against 553 binding constants that were measured, or follow from measured constants, ωB97M-V's values with 12 outer waters were 2.5 powers of ten off on average (50% of their mean size), with a mean error of +1.8. The other methods' average misses were: PBE0-D3(BJ) 3.3, r²SCAN-D4 2.9, CCSD(T) 2.5 (on 131). Between like-charged cases that differ only in the ion or the ligand, the 2741 changes were off by 67% of their measured mean size, and 92% of the 1754 of a power of ten or more had the right sign. Within one oxidation state, the 2708 changes were off by 67% of their measured mean size, and 92% of the 1736 of a power of ten or more had the right sign. The check of ωB97M-V, whose marks were 2 powers of ten, 50% and 85%, was missed. For the 270 with a ligand that we class, like this one, as binding by one donor, the mean error was +0.3, with a standard deviation of 1.9. For the 78 with this case's charges, the mean error was +2.4, with a standard deviation of 1.8. For the 6 with this ion, the mean error was +0.5, with a standard deviation of 1.4. Too few have this ligand to give an error for those.", "scatter": "Independent searches of one solute's outer waters scatter by about 6 kJ/mol, which here is a standard deviation of about 1.3 in the value.", "log₁₀ K of binding": {"ωB97M-V": 3.4, "PBE0-D3(BJ)": 4.2, "r²SCAN-D4": 4.4}, "agreement": "The 3 methods agree in sign, and span 1.0, or 29% of ωB97M-V's value. They share the structures and the model of the water, whose errors aren't in that spread."}, {"model": "with no outer waters", "equation": "[VO(H₂O)₅]²⁺ + NH₂OH ⇌ [VO(NH₂OH)(H₂O)₄]²⁺ + H₂O", "known_error": "Against 553 binding constants that were measured, or follow from measured constants, ωB97M-V's values with no outer waters were 9.3 powers of ten off on average (185% of their mean size), with a mean error of +9.3. The other methods' average misses were: PBE0-D3(BJ) 10.0, r²SCAN-D4 10.1, LC-ωPBE-D3(BJ) 10.4, CCSD(T) 9.1 (on 188). Between like-charged cases that differ only in the ion or the ligand, the 2741 changes were off by 121% of their measured mean size, and 93% of the 1754 of a power of ten or more had the right sign. Within one oxidation state, the 2708 changes were off by 120% of their measured mean size, and 93% of the 1736 of a power of ten or more had the right sign. The check of ωB97M-V, whose marks were 2 powers of ten, 50% and 85%, was missed. For the 270 with a ligand that we class, like this one, as binding by one donor, the mean error was +6.9, with a standard deviation of 5.1. For the 78 with this case's charges, the mean error was +4.3, with a standard deviation of 3.5. For the 6 with this ion, the mean error was +13.8, with a standard deviation of 3.5. Too few have this ligand to give an error for those.", "log₁₀ K of binding": {"ωB97M-V": 5.3, "PBE0-D3(BJ)": 6.6, "r²SCAN-D4": 7.2, "LC-ωPBE-D3(BJ)": 6.0}, "agreement": "The 4 methods agree in sign, and span 1.9, or 36% of ωB97M-V's value. They share the structures and the model of the water, whose errors aren't in that spread.", "in_another_continuum": {"ωB97M-V in C-PCM": 7.0}}], "free_energy's_parts_kJ_per_mol": {"ωB97M-V energy in a vacuum": -117.1, "ωB97M-V SMD solvation": 67.2, "B3LYP-D4 nuclear motion, with spin and symmetry": 19.6, "total with no outer waters": -30.2, "ωB97M-V change to the model with outer waters": 10.9, "total with 12 outer waters": -19.3}, "species": [{"species": "[VO(H₂O)₅]²⁺", "spin": "doublet", "spins_tried": ["doublet"], "ωB97M-V_⟨S²⟩": 0.769, "coordination_number": 6, "shape": "octahedral", "opposite_each_other": ["H₂O and H₂O", "H₂O and H₂O", "H₂O and O"], "bonds_to_the_centre": [{"donor": "O", "B3LYP-D4_lengths_Å": [1.573], "ωB97M-V_bond_orders": [2.19]}, {"donor": "H₂O", "B3LYP-D4_lengths_Å": [2.045, 2.05, 2.056, 2.06, 2.234], "ωB97M-V_bond_orders": [0.35, 0.34, 0.34, 0.34, 0.18]}], "ωB97M-V_charges_e": {"V": 1.46, "H₂O, on average": 0.19, "O": -0.43}, "ωB97M-V_spin_on_the_centre": 1.16, "most_positive_proton": {"on": "O", "ωB97M-V_charge_e": 0.454, "B3LYP-D4_bond_length_Å": 0.973}, "ωB97M-V_levels_eV": {"highest filled": -10.952, "lowest empty": -0.241}, "ωB97M-V_dipole_D": 12.25, "ωB97M-V_SMD_solvation_energy_kJ_per_mol": -1002.0, "B3LYP-D4_zero_point_energy_kJ_per_mol": 335.9, "symmetry_number": 4, "searched": {"relaxations by the learned potential": 396, "constitutions ranked by DFT": 13, "forms that DFT began to relax": 12}, "other_forms": [{"form": "[VO(H₂O)₄]²⁺", "spin": "doublet", "shape": "square pyramidal", "donors": {"H₂O": 4, "O": 1}, "free_energy_above_it_with_no_outer_waters_kJ_per_mol": {"ωB97M-V": 27.4, "PBE0-D3(BJ)": 23.2, "r²SCAN-D4": 28.2, "LC-ωPBE-D3(BJ)": 22.7}}], "its_clusters_with_outer_waters": [{"hydrogen_bonds_given_to_the_outer_waters": 10, "hydrogen_bonds_taken_from_them": 0, "ωB97M-V_charge_on_them_e": 0.78, "B3LYP-D4_bonds_to_the_centre_Å": {"O": [1.588], "H₂O": [2.02, 2.03, 2.058, 2.071, 2.228]}, "ωB97M-V_chemical_potential_less_that_with_no_outer_waters_kJ_per_mol": -55.7}, {"hydrogen_bonds_given_to_the_outer_waters": 9, "hydrogen_bonds_taken_from_them": 1, "ωB97M-V_charge_on_them_e": 0.7, "B3LYP-D4_bonds_to_the_centre_Å": {"O": [1.583], "H₂O": [2.028, 2.031, 2.039, 2.042, 2.388]}, "ωB97M-V_chemical_potential_less_that_with_no_outer_waters_kJ_per_mol": -37.8}, {"hydrogen_bonds_given_to_the_outer_waters": 10, "hydrogen_bonds_taken_from_them": 2, "ωB97M-V_charge_on_them_e": 0.74, "B3LYP-D4_bonds_to_the_centre_Å": {"O": [1.584], "H₂O": [2.012, 2.02, 2.05, 2.074, 2.325]}, "ωB97M-V_chemical_potential_less_that_with_no_outer_waters_kJ_per_mol": -48.5}]}, {"species": "NH₂OH", "spin": "singlet", "the_ligands'_movable_protons_are_on": {"O on N": 1}, "most_positive_proton": {"on": "O", "ωB97M-V_charge_e": 0.421, "B3LYP-D4_bond_length_Å": 0.969}, "ωB97M-V_most_negative_donor's_charge_e": -0.55, "ωB97M-V_levels_eV": {"highest filled": -10.035, "lowest empty": 1.509}, "ωB97M-V_dipole_D": 0.78, "ωB97M-V_SMD_solvation_energy_kJ_per_mol": -21.9, "B3LYP-D4_zero_point_energy_kJ_per_mol": 104.1, "symmetry_number": 1, "searched": {"relaxations by the learned potential": 132, "constitutions ranked by DFT": 2, "forms that DFT began to relax": 3}, "its_clusters_with_outer_waters": [{"hydrogen_bonds_given_to_the_outer_waters": 2, "hydrogen_bonds_taken_from_them": 2, "ωB97M-V_charge_on_them_e": -0.06, "ωB97M-V_chemical_potential_less_that_with_no_outer_waters_kJ_per_mol": 6.5}, {"hydrogen_bonds_given_to_the_outer_waters": 2, "hydrogen_bonds_taken_from_them": 2, "ωB97M-V_charge_on_them_e": -0.05, "ωB97M-V_chemical_potential_less_that_with_no_outer_waters_kJ_per_mol": 9.8}, {"hydrogen_bonds_given_to_the_outer_waters": 1, "hydrogen_bonds_taken_from_them": 2, "ωB97M-V_charge_on_them_e": -0.06, "ωB97M-V_chemical_potential_less_that_with_no_outer_waters_kJ_per_mol": 15.2}]}, {"species": "[VO(NH₂OH)(H₂O)₄]²⁺", "spin": "doublet", "spins_tried": ["doublet"], "ωB97M-V_⟨S²⟩": 0.767, "coordination_number": 6, "shape": "distorted octahedral", "opposite_each_other": ["H₂O and H₂O", "H₂O and O", "H₂O and O on N of NH₂OH"], "bonds_to_the_centre": [{"donor": "O on N of NH₂OH", "B3LYP-D4_lengths_Å": [1.936], "ωB97M-V_bond_orders": [0.55]}, {"donor": "O", "B3LYP-D4_lengths_Å": [1.582], "ωB97M-V_bond_orders": [2.12]}, {"donor": "H₂O", "B3LYP-D4_lengths_Å": [2.053, 2.081, 2.106, 2.264], "ωB97M-V_bond_orders": [0.34, 0.32, 0.29, 0.17]}], "ωB97M-V_charges_e": {"V": 1.43, "NH₂OH": 0.35, "H₂O, on average": 0.18, "O": -0.49}, "ωB97M-V_spin_on_the_centre": 1.14, "the_ligands'_movable_protons_are_on": {"amine N": 1}, "most_positive_proton": {"on": "O", "ωB97M-V_charge_e": 0.454, "B3LYP-D4_bond_length_Å": 0.973}, "ωB97M-V_levels_eV": {"highest filled": -10.491, "lowest empty": 0.004}, "ωB97M-V_dipole_D": 9.28, "ωB97M-V_SMD_solvation_energy_kJ_per_mol": -925.8, "B3LYP-D4_zero_point_energy_kJ_per_mol": 387.8, "symmetry_number": 1, "searched": {"relaxations by the learned potential": 176, "constitutions ranked by DFT": 21, "forms that DFT began to relax": 9}, "other_forms": [{"form": "[VO(NH₂OH)(H₂O)₃]²⁺", "spin": "doublet", "shape": "trigonal bipyramidal", "donors": {"O on N of NH₂OH": 1, "H₂O": 3, "O": 1}, "the_ligands'_movable_protons_are_on": {"amine N": 1}, "free_energy_above_it_with_no_outer_waters_kJ_per_mol": {"ωB97M-V": 12.4, "PBE0-D3(BJ)": 7.8, "r²SCAN-D4": 13.4, "LC-ωPBE-D3(BJ)": 7.9}}], "B3LYP-D4_harmonic_wavenumbers_cm⁻¹": "54 102 110 124 132 138 143 154 167 169 204 210 224 242 254 277 306 350 366 392 404 453 457 466 495 563 659 672 696 1039 1073 1194 1209 1527 1556 1573 1583 1587 1588 1594 3322 3406 3453 3720 3724 3733 3752 3797 3798 3804 3829", "B3LYP-D4_atoms_Å": "V 0.000 0.000 0.000; N -1.846 -2.119 -0.698; O -0.512 -1.747 -0.658; H -1.979 -2.844 -1.421; H -2.150 -2.509 0.210; O 0.335 0.460 -2.191; O 1.920 -0.726 0.008; O 0.846 1.929 0.024; O -0.338 -0.038 1.545; O -1.864 0.709 -0.594; H -2.456 -1.311 -0.923; H 1.069 1.039 -2.452; H 0.401 -0.324 -2.760; H 2.617 -0.163 -0.372; H 2.074 -1.628 -0.322; H 0.901 2.340 0.903; H 0.459 2.601 -0.563; H -2.384 1.209 0.059; H -1.876 1.222 -1.421", "its_clusters_with_outer_waters": [{"hydrogen_bonds_given_to_the_outer_waters": 9, "hydrogen_bonds_taken_from_them": 3, "ωB97M-V_charge_on_them_e": 0.58, "B3LYP-D4_bonds_to_the_centre_Å": {"O on N of NH₂OH": [2.021], "O": [1.586], "H₂O": [2.022, 2.045, 2.049, 2.324]}, "ωB97M-V_chemical_potential_less_that_with_no_outer_waters_kJ_per_mol": -35.0}], "the_first_cluster's_B3LYP-D4_atoms_Å": "V 0.000 0.000 0.000; N -2.429 -1.637 -0.599; O -1.066 -1.690 -0.301; H -2.784 -2.598 -0.710; H -2.967 -1.158 0.171; O -0.133 -0.007 -2.320; O 1.709 -1.082 -0.324; O 1.025 1.696 -0.403; O 0.128 -0.035 1.581; O -1.680 1.164 -0.054; H -2.592 -1.134 -1.486; H 0.677 0.312 -2.784; H -0.259 -0.924 -2.655; H 1.950 -1.465 -1.206; H 1.889 -1.782 0.370; H 1.961 1.650 -0.756; H 0.556 2.431 -0.894; H -2.417 0.876 0.540; H -2.042 1.436 -0.946; O 2.059 -2.851 1.618; H 1.119 -3.070 1.826; H 2.462 -3.688 1.340; O -3.438 -0.132 1.499; H -4.380 0.020 1.668; H -3.063 -0.582 2.306; O -2.242 -1.448 3.520; H -2.839 -1.966 4.080; H -1.690 -2.113 3.042; O -0.249 -2.747 -2.742; H -0.462 -2.674 -1.788; H -0.974 -3.274 -3.156; O -0.662 -3.135 1.973; H -0.839 -2.683 1.110; H -1.011 -4.034 1.873; O 2.356 -2.164 -2.733; H 1.469 -2.573 -2.892; H 3.009 -2.878 -2.770; O -2.258 -4.185 -3.937; H -3.054 -3.662 -4.120; H -2.575 -4.933 -3.406; O 2.288 0.404 -3.588; H 2.449 -0.562 -3.468; H 2.398 0.588 -4.533; O -4.517 1.617 -3.937; H -5.224 1.178 -3.437; H -4.458 1.114 -4.765; O -2.164 1.822 -2.550; H -1.551 1.091 -2.782; H -2.998 1.703 -3.066; O -0.261 3.628 -1.714; H 0.267 3.991 -2.442; H -0.996 3.135 -2.144; O 3.447 1.671 -1.481; H 4.072 1.066 -1.053; H 3.176 1.219 -2.317"}], "notes_on_the_results": {"doubts": ["[VO(H₂O)₅]²⁺: In a cluster with outer waters: It has an imaginary wavenumber of 115i cm⁻¹, which was counted as real, so it may not be a minimum."]}, "run_times": ["a search by a learned potential (OrbMol-v2, with a cheap continuum), with single points by B3LYP-D4 in C-PCM water in PySCF, 4 runs (3 to 20 atoms): 18 to 168 s each on 8 vCPUs (AMD EPYC, Intel Xeon).", "relaxation of the likeliest forms by B3LYP-D4 in C-PCM water, in PySCF, 4 runs (17 to 19 atoms): 170 to 1,566 s each on 8 vCPUs (AMD EPYC).", "a search by a learned potential (OrbMol-v2, with a cheap continuum), with single points and forces by B3LYP-D4 in C-PCM water in PySCF, 2 runs (17 to 19 atoms): 227 to 586 s each on 8 vCPUs (AMD EPYC, Intel Xeon).", "relaxation of the likeliest forms by B3LYP-D4 in C-PCM water, in PySCF, 2 runs (3 to 5 atoms): 17 to 33 s each on 4 vCPUs (AMD EPYC).", "vibrations by B3LYP-D4 in C-PCM water, in PySCF, 2 runs (3 to 5 atoms): 5 to 11 s each on 4 vCPUs (AMD EPYC).", "def2-TZVPD single points in PySCF, in four functionals in SMD water, and in ωB97M-V also in C-PCM and a vacuum, 12 runs (3 to 19 atoms): 11 to 874 s each on 4 vCPUs (AMD EPYC).", "vibrations by B3LYP-D4 in C-PCM water, in PySCF, 5 runs (14 to 19 atoms): 173 to 516 s each on 16 vCPUs (AMD EPYC, Intel Xeon).", "a search of outer waters by a learned potential (OrbMol-v2, with a cheap continuum), 7 runs (41 to 55 atoms): 557 to 1,381 s each on 32 vCPUs (AMD EPYC).", "relaxation with outer waters by B3LYP-D4 in C-PCM water, in PySCF, 7 runs (41 to 55 atoms): 406 to 2,000 s each on 16 vCPUs (AMD EPYC, Intel Xeon).", "vibrations with outer waters by B3LYP-D4 in C-PCM water, in PySCF, 15 runs (41 to 55 atoms): 809 to 2,608 s each on 32 vCPUs (AMD EPYC, Intel Xeon).", "def2-TZVPD single points in PySCF, in three functionals in SMD water, 4 runs (53 to 55 atoms): 1,450 to 1,956 s each on 16 vCPUs (AMD EPYC, Intel Xeon).", "def2-TZVPD single points in PySCF, in three functionals in SMD water, 3 runs (41 atoms): 702 to 901 s each on 8 vCPUs (AMD EPYC, Intel Xeon)."]}